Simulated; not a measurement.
{"formula": "Ca2FeO3Br", "space_group": "P4/nmm", "property": "band gap and magnetic moments under pressure", "method": {"name": "r²SCAN+U+rVV10 (U = 2.5 eV on Fe), from cells of slightly less and more volume with the shape and atoms relaxed, at 0 K", "program": "dft", "known_error": "In our tests of r²SCAN on nine mostly stiff crystals without moments, the gap's dE/d ln V was on average 1.0 eV from the measured one and its dE/dP 7 meV per GPa, though a soft crystal's error per GPa can be many times that, and those tests say nothing of a magnet's slopes."}, "notes": ["Its molecules, chains or layers are only weakly bound to one another, so the modulus, and any slope per GPa, is rough.", "The remaining notes are on the crystal's structure and ground state.", "In our tests on oxides, the gap in r²SCAN with a U missed measured ones by 0.5 eV on average, and was about as often too wide as too narrow.", "r²SCAN+U+rVV10 can choose the wrong magnetic order, or give one to a crystal that really has none."], "caution": "Some of these results are doubtful; see the notes after them.", "values": {"gap_slope_with_pressure_meV_per_GPa": -6.0, "gap_slope_with_log_volume_eV": 0.26, "least_direct_gap_slope_with_log_volume_eV": 0.16, "log_moment_slope_with_log_volume": 0.03, "hydrostatic_bulk_modulus_GPa": 43.2}, "structure": {"origin_choice": 2, "cell": {"a": 3.828, "c": 14.702}, "sites": [["Ca", "2c", 0.25, 0.25, 0.0873], ["Ca", "2c", 0.25, 0.25, 0.314], ["Fe", "2c", 0.25, 0.25, 0.8081], ["O", "2c", 0.25, 0.25, 0.9366], ["O", "4f", 0.75, 0.25, 0.2146], ["Br", "2c", 0.25, 0.25, 0.5926]], "relaxed_in": "r²SCAN+U+rVV10 (U = 2.5 eV on Fe)", "starting_structure": "a calculated one from the Materials Cloud three-dimensional crystals database, as copied in the data set Massive Atomic Diversity"}, "ground_state": {"method": "r²SCAN+U+rVV10", "program": "dft", "energy_above_hull_meV_per_atom": 0, "band_gap_eV": 2.83, "magnetic_order": "antiferromagnetic"}, "notes_on_the_results": {"notes": ["With 2% less and more volume (steps of 0.02 in ln V), and the shape and atoms relaxed, in the same magnetic order, the pressure changes by +1.00 and −0.73 GPa, which is a bulk modulus of 43.2 GPa. Each 1% of volume changes a by 0.09% and c by 0.82%.", "The r²SCAN+U+rVV10 gap changes by −4 meV when squeezed and by +6 meV when stretched, so dE/d ln V is 0.26 eV and dE/dP is −6.0 meV per GPa.", "The least direct gap changes by −2 meV when squeezed and by +4 meV when stretched, so its dE/d ln V is 0.16 eV and its dE/dP is −3.7 meV per GPa.", "The integral of the spin density's size, which is 0.65 μB per atom, changes by −0.06% when squeezed and by +0.07% when stretched, so d ln m/d ln V is 0.03.", "A slope of under 1 eV in the volume is within the method's error, so even its sign is unsure."]}, "run_times": {"this_property": ["r²SCAN+U+rVV10 relaxation in a fixed cell, 6 runs (28 atoms, 100 k-points, spin-polarised): from 23 s (1 step) to 57 s (6 steps) on 16 vCPUs (AMD EPYC), summing to 4.5 min.", "r²SCAN+U+rVV10 single point with band energies, 3 runs (28 atoms, 100 k-points, bands at 48 k-points, spin-polarised): 41 to 53 s each on 16 vCPUs (AMD EPYC), summing to 2.3 min.", "Together these used 1.8 vCPU-hours."]}}